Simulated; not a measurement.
{"formula": "Ca2HfPt7P3", "space_group": "I-4m2", "property": "electric field gradients and quadrupole couplings", "method": {"name": "r²SCAN", "program": "dft", "known_error": "In our tests on 74 crystals, 83 quadrupole couplings of various elements lay typically 10% from the measured ones, and within 25% four times in five, though small ones can be far off."}, "notes": ["The gradients are for atoms at rest. Vzz is the tensor's principal value of largest size. A coupling is the size of eQVzz/h, for the isotope's tabulated quadrupole moment Q (Stone, IAEA, INDC(NDS)-0833, 2021). A site's number counts its element's sites in the structure's order.", "Spin–orbit coupling is left out, which can move the gradients at and beside Hf and Pt. In our tests it moved some heavy elements' by next to nothing, and Bi's in Bi₂Se₃ by over half."], "caution": "Some of these results are doubtful; see the notes after them.", "values": {"sites": {"Ca": {"Vzz_1e21_V_per_m2": -0.63, "asymmetry": 0.24, "Vzz_axis": "at right angles to c", "isotope": "43Ca", "quadrupole_coupling_size_MHz": 0.621, "highest_NQR_line_MHz": 0.132}, "Hf": {"Vzz_1e21_V_per_m2": -1.86, "asymmetry": 0.0, "isotope": "177Hf", "quadrupole_coupling_size_MHz": 152, "highest_NQR_line_MHz": 32.5}, "Pt1": {"Vzz_1e21_V_per_m2": null}, "Pt2": {"Vzz_1e21_V_per_m2": null}, "Pt3": {"Vzz_1e21_V_per_m2": null}, "Pt4": {"Vzz_1e21_V_per_m2": null}, "P1": {"Vzz_1e21_V_per_m2": 1.53, "asymmetry": 0.0}, "P2": {"Vzz_1e21_V_per_m2": -0.37, "asymmetry": 0.54}}}, "structure": {"cell": {"a": 4.053, "c": 27.217}, "sites": [["Ca", "4e", 0, 0, 0.1679], ["Hf", "2a", 0, 0, 0], ["Pt", "2b", 0, 0, 0.5], ["Pt", "4e", 0, 0, 0.2921], ["Pt", "4f", 0, 0.5, 0.0727], ["Pt", "4f", 0, 0.5, 0.5738], ["P", "2c", 0, 0.5, 0.25], ["P", "4e", 0, 0, 0.3763]], "relaxed_in": "r²SCAN", "starting_structure": "a calculated one, made by putting other elements into a structure from the Materials Project or the Crystallography Open Database and relaxing it with the learned potential PET-OMat"}, "ground_state": {"method": "r²SCAN", "program": "dft", "energy_above_hull_meV_per_atom": 0, "magnetic_order": "none"}, "notes_on_the_results": {"notes": ["In 10²¹ V/m², Vzz comes out as −5.79 (asymmetry 0.00) at Pt1, +44.7 (asymmetry 0.54) at Pt2, +3.68 (asymmetry 0.13) at Pt3 and +3.12 (asymmetry 0.71) at Pt4. That isn't given as a value, since it's what is left of large parts that cancel, on which our codes have disagreed.", "At Hf, P1 and P2, a coarser mesh of k-points may change the gradient by up to a quarter, or by 0.04 × 10²¹ V/m² where it is small."]}, "run_times": {"this_property": ["r²SCAN single point with electric field gradients (13 atoms, 1,024 k-points): 28 s on 16 vCPUs (AMD EPYC).", "r²SCAN single point with electric field gradients (13 atoms, 400 k-points): 47 s on 4 vCPUs (AMD EPYC).", "Together these used 11 vCPU-minutes."]}}